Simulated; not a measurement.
{"formula": "Mg2Pt3Si5", "space_group": "Cmc2_1", "property": "orbital make-up of the electronic states", "method": {"name": "r²SCAN, with Löwdin's projections of the states", "program": "our DFT code", "known_error": "In our tests on 61 crystals, our DFT code and VASP agreed within 0.05 eV on a centre and 1 point on a share nine times in ten, but another choice of orbitals often changes a share by 10 to 60% of itself, and typically moves a centre by 0.1 eV, or by 0.3 for an early metal's d and 0.7 for a metal's p."}, "notes": ["Our DFT code projects the states on free atoms' orbitals, made orthogonal by Löwdin's method, and our own script averages over energy, so counts and shares are approximate.", "A shell's centre is the mean energy of the middle 80% of its filled states, over all its element's atoms, and its marks are the means around their 10% and 90% points. Its count includes its share of the bonds, so a formally empty shell has one too.", "Energies are from the Fermi level, and states are counted down to −12 eV, or −17 for Si 3p. A shell may have gaps between its marks, so its centre is a mean and needn't be a level. Weight in a distant band can pull a mark far out, and the centre too.", "Densities of states are of both spins, and are converged to about 5%, except beside narrow peaks and in dips. Those at the Fermi level are averaged over about 0.1 eV, so beside a steep edge they take in its tail.", "The rest of the states lies in shells that aren't named, such as most elements' outer s, or in no orbital, as between the atoms. Most metals' empty p shells aren't projected on, so their neighbours' counts and shares take in part of that weight.", "These states are calculated without spin–orbit coupling, which would split Pt 5d."], "values": {"filled_shells": {"Pt 5d": {"electrons_per_atom": 9.0, "centre_eV": -4.95, "lower_mark_eV": -7.2, "upper_mark_eV": -2.7}, "Si 3p": {"electrons_per_atom": 3.0, "centre_eV": -4.46, "lower_mark_eV": -8.8, "upper_mark_eV": -0.9}}, "states_at_the_fermi_level_per_eV_per_atom": 0.23, "mean_states_per_eV_per_atom_in_ranges_from_the_fermi_level": {"−1.5 to 0 eV": 0.34, "−0.3 to 0 eV": 0.23, "0 to 0.3 eV": 0.23, "0 to 1.5 eV": 0.26}, "shares_at_the_fermi_level_percent": {"Si 3p": 53, "Pt 5d": 17, "the rest": 30}, "states_at_the_fermi_level_per_eV_per_atom_of_its_element": {"Pt 5d": 0.13, "Si 3p": 0.24}}, "structure": {"cell": {"a": 3.937, "b": 23.269, "c": 6.855}, "sites": [["Mg", "4a", 0, 0.0218, 0], ["Mg", "4a", 0, 0.3258, 0.0586], ["Pt", "4a", 0, 0.1089, 0.7526], ["Pt", "4a", 0, 0.2746, 0.5604], ["Pt", "4a", 0, 0.446, 0.7876], ["Si", "4a", 0, 0.1044, 0.3907], ["Si", "4a", 0, 0.2076, 0.2732], ["Si", "4a", 0, 0.2082, 0.8497], ["Si", "4a", 0, 0.3824, 0.4871], ["Si", "4a", 0, 0.4532, 0.161]], "relaxed_in": "r²SCAN", "starting_structure": "a calculated one from the Alexandria database"}, "ground_state": {"method": "r²SCAN", "program": "our DFT code", "energy_above_hull_meV_per_atom": 112, "magnetic_order": "none"}, "notes_on_the_results": {"notes": ["Within 1.5 eV of the Fermi level the density of states, per eV and atom and averaged over about 0.1 eV, is highest (0.44) at −1.20 eV. Within 1.5 eV of the Fermi level it is lowest (0.18) at +1.35 eV."]}, "run_times": {"this_property": ["Our DFT code, r²SCAN single point with density of states (20 atoms, 405 k-points, 2,890-point k-mesh for the density of states): 7.0 min on 16 vCPUs (Intel Xeon)."]}}